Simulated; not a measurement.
{"formula": "In2TeS4", "space_group": "I4/m", "property": "Raman spectrum", "method": {"name": "harmonic modes at Γ, from force constants by displacements in r²SCAN+rVV10, and Born charges and Raman tensors by perturbation theory in r²SCAN, with Placzek's formula for a powder's areas at 532 nm and 300 K, off resonance", "program": "The DFT code, with our own scripts for the modes, their symmetries and their areas", "known_error": "In our tests on 40 insulators, half of 110 measured Raman lines were met within 1.4%, and nine in ten within 7%; the line of largest area was the one that is measured strongest in 8 of 10 crystals (whose spectra we took from memory), and no efficiency was set against a measured one."}, "notes": ["Strongest means of largest area. Widths aren't calculated, and a narrow line may stand taller.", "Only a few kinds of bond are examined in naming a mode's motion, so it may also stretch others.", "The values leave out spin–orbit coupling.", "The remaining notes are on the crystal's structure and ground state.", "The gap in r²SCAN+rVV10 is typically 20 to 30% too narrow, by our tests."], "caution": "Some of these results are doubtful; see the notes after them.", "values": {"lines_allowed_by_symmetry": 7, "strongest_line_cm-1": 217, "strongest_line_percent_of_area": 43, "strongest_line_efficiency_1e-9_per_cm_per_sr": 3500, "total_efficiency_1e-9_per_cm_per_sr": 8100, "lines": [{"frequency_cm-1": 60, "symmetry": "Eg", "area_percent_of_strongest": 14, "kinetic_energy_and_motion": "In 88%"}, {"frequency_cm-1": 150, "symmetry": "Bg", "area_percent_of_strongest": 4, "kinetic_energy_and_motion": "In 74%, S 26%"}, {"frequency_cm-1": 217, "symmetry": "Bg", "area_percent_of_strongest": 3, "kinetic_energy_and_motion": "S 90%"}, {"frequency_cm-1": 217, "symmetry": "Ag", "area_percent_of_strongest": 100, "kinetic_energy_and_motion": "S 100%"}, {"frequency_cm-1": 270, "symmetry": "Eg", "area_percent_of_strongest": 26, "kinetic_energy_and_motion": "S 88%; stretches In–S"}, {"frequency_cm-1": 313, "symmetry": "Ag", "area_percent_of_strongest": 68, "kinetic_energy_and_motion": "S 100%; stretches In–S"}, {"frequency_cm-1": 359, "symmetry": "Bg", "area_percent_of_strongest": 18, "kinetic_energy_and_motion": "S 84%, In 16%; stretches In–S"}], "optical_modes_by_where_symmetry_allows_them": {"Raman": "2Ag + 3Bg + 2Eg", "infrared": "2Au + 3Eu", "neither Raman nor infrared": "Bu"}, "mean_electronic_permittivity": 7.31}, "structure": {"cell": {"a": 7.276, "c": 6.757}, "sites": [["In", "4d", 0, 0.5, 0.25], ["Te", "2a", 0, 0, 0], ["S", "8h", 0.1811, 0.3242, 0]], "relaxed_in": "r²SCAN+rVV10", "starting_structure": "a calculated one from the Alexandria database"}, "ground_state": {"method": "r²SCAN+rVV10", "program": "dft", "energy_above_hull_meV_per_atom": 48, "magnetic_order": "none"}, "notes_on_the_results": {"notes": ["The line at 313 cm⁻¹ is 68% as strong as the strongest, so the calculation's error could make them change places.", "In the vibration at 217 cm⁻¹, with the largest move of an atom taken as 0.1 Å, the first-order changes of length include +0.02 Å for In–S (2.50 Å long) and +0.09 Å for Te–S (2.70 Å long).", "With a least direct gap of only 2.16 eV in r²SCAN+rVV10, the Raman strengths are rough, and in our test a gap of 1.2 eV gave ZnO the wrong strongest line. They grow fast as a gap narrows, so any error in the gap shows in them, and a laser of 2.33 eV that is near the real gap, or above it, gives other strengths, by resonance.", "A separate calculation of its harmonic spectrum, by frozen waves, found no imaginary mode at its own wavevectors."]}, "run_times": {"this_property": ["r²SCAN+rVV10 finite-difference Γ-point phonons with their ground state (7 atoms, 96 k-points): 26 s on 16 vCPUs (AMD EPYC).", "r²SCAN DFPT permittivity and Born charges with their ground state (7 atoms, 96 k-points, further k-points of its own for the field's response): 15 s on 16 vCPUs (Intel Xeon).", "r²SCAN DFPT Raman tensors and χ⁽²⁾ with their ground state (7 atoms, 4×4×4 k-mesh, further k-points of its own for the field's response): 40 s on 16 vCPUs (AMD EPYC).", "Together these used 22 vCPU-minutes."]}}